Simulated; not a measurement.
{"formula": "CaLaTeSe", "space_group": "R3m", "property": "orbital make-up of the electronic states", "method": {"name": "r²SCAN+rVV10, with Löwdin's projections of the states", "program": "our DFT code", "known_error": "In our tests on 61 crystals, our DFT code and VASP agreed within 0.05 eV on a centre and 1 point on a share nine times in ten, but another choice of orbitals often changes a share by 10 to 60% of itself, and typically moves a centre by 0.1 eV, or by 0.3 for an early metal's d and 0.7 for a metal's p."}, "notes": ["Our DFT code projects the states on free atoms' orbitals, made orthogonal by Löwdin's method, and our own script averages over energy, so counts and shares are approximate.", "A shell's centre is the mean energy of the middle 80% of its filled states, over all its element's atoms, and its marks are the means around their 10% and 90% points. Its count includes its share of the bonds, so a formally empty shell has one too.", "Energies are from the Fermi level, and states are counted down to −12 eV, or −17 for La 5d, Te 5s, Te 5p and Se 4p. A shell may have gaps between its marks, so its centre is a mean and needn't be a level. Weight in a distant band can pull a mark far out, and the centre too.", "Densities of states are of both spins, and are converged to about 5%, except beside narrow peaks and in dips. Those at the Fermi level are averaged over about 0.1 eV, so beside a steep edge they take in its tail.", "The rest of the states lies in shells that aren't named, such as most elements' outer s, or in no orbital, as between the atoms. Most metals' empty p shells aren't projected on, so their neighbours' counts and shares take in part of that weight.", "The empty d shell of Ca is projected on for the shares, and not for the counts.", "The d shells of Ca and La are wide enough to take in part of the neighbours' states, so their weight in the filled states and at the Fermi level can be too high.", "The f shell of La is empty in the free atom, so its count is mixed in from other states, and its weight in the filled states and at the Fermi level depends much on the projection.", "These states are calculated without spin–orbit coupling, which would split Se 4p and Te 5p."], "structure": {"cell": {"a": 4.341, "c": 21.821}, "sites": [["Ca", "3a", 0, 0, 0], ["La", "3a", 0, 0, 0.4873], ["Te", "3a", 0, 0, 0.2469], ["Se", "3a", 0, 0, 0.7392]], "relaxed_in": "r²SCAN+rVV10", "starting_structure": "a calculated one from the Alexandria database"}, "values": {"filled_shells": {"La 5d": {"electrons_per_atom": 2.2, "centre_eV": null, "lower_mark_eV": null, "upper_mark_eV": -0.2}, "La 4f": {"electrons_per_atom": 0.2, "centre_eV": -2.62, "lower_mark_eV": -4.5, "upper_mark_eV": -0.1}, "Te 5s": {"electrons_per_atom": 1.7, "centre_eV": -12.12, "lower_mark_eV": -12.3, "upper_mark_eV": -12.0}, "Te 5p": {"electrons_per_atom": 4.8, "centre_eV": -3.73, "lower_mark_eV": -5.0, "upper_mark_eV": -2.9}, "Se 4p": {"electrons_per_atom": 4.9, "centre_eV": -4.38, "lower_mark_eV": -5.2, "upper_mark_eV": -3.5}}, "states_at_the_fermi_level_per_eV_per_atom": 0.46, "mean_states_per_eV_per_atom_in_ranges_from_the_fermi_level": {"−1.5 to 0 eV": 0.17, "−0.3 to 0 eV": 0.41, "0 to 0.3 eV": 0.47, "0 to 1.5 eV": 1.93}, "shares_at_the_fermi_level_percent": {"La 5d": 62, "Ca 3d": 15, "La 4f": 9, "Te 5p": 4, "Se 4p": 4, "the rest": 6}, "states_at_the_fermi_level_per_eV_per_atom_of_its_element": {"Ca 3d": 0.28, "La 5d": 1.15, "La 4f": 0.17, "Te 5s": 0.003, "Te 5p": 0.074, "Se 4p": 0.066}}, "ground_state": {"method": "r²SCAN+rVV10", "program": "our DFT code", "energy_above_hull_meV_per_atom": 66, "magnetic_order": "none"}, "notes_on_the_results": {"notes": ["Part of La 5d lies far down, among the s bands, which pull its lower mark down to −9.3 eV, and can pull its centre too, which comes out at −3.24 eV, so neither is given as a value.", "Within 1.5 eV of the Fermi level the density of states, per eV and atom and averaged over about 0.1 eV, is highest (7.09) at +1.45 eV. Unaveraged, it is under 0.002, as in a gap or a very light band, from about −2.38 to −1.08 eV."]}, "run_times": {"this_property": ["Our DFT code, r²SCAN+rVV10 single point with density of states, 2 runs (4 atoms, 10×10×10 k-mesh, 18×18×18 k-mesh for the density of states): 22 to 23 s each on 16 vCPUs (AMD EPYC).", "Of these, the runs added for the analysis of the shells (methods run: r²SCAN+rVV10) used 5.9 vCPU-minutes.", "Of these, the runs added for the analysis of the Fermi level (methods run: r²SCAN+rVV10) used 6.1 vCPU-minutes.", "A calculation may also rest on runs that weren't added for it."]}}